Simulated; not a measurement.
{"formula": "BaAuF4", "space_group": "I4/mcm", "property": "infrared spectrum", "method": {"name": "r²SCAN, from the harmonic vibrations at Γ and the Born charges, with those charges from Berry phases, and with the electronic permittivity in HSE06", "program": "dft", "known_error": "In our tests of r²SCAN on 200 measured infrared and Raman lines of 41 crystals, half of the frequencies were within 1.6% and nine in ten within 7%, soft ones worst, but no intensity was compared with a measurement; none of those tests was on a magnet."}, "notes": ["In our tests HSE06's electronic permittivity was 5% below the measured one in MnO, and 7 to 25% below PBEsol+U's in four oxides.", "By symmetry, the optical modes are 2A1g + B1g + 2B2g + 4Eg, seen in Raman spectra alone; 3A2u + 5Eu, seen in infrared spectra alone; and A1u + 2A2g + 3B1u + B2u, seen in neither.", "Only a few kinds of bond are examined in naming a mode's motion, so it may also stretch others.", "The lines are at their harmonic, transverse frequencies. Stability away from Γ wasn't calculated. Intensities are areas, averaged over directions and for a mole of the formula as it's written. A relative one has the largest as 100, and is null where symmetry forbids the line. Brackets give the direction of the field that is absorbed. Only the main shares of the kinetic energy are given.", "The values leave out spin–orbit coupling.", "The remaining notes are on the crystal's structure and ground state.", "With spin–orbit coupling a gap in r²SCAN is usually too narrow, so it needn't be nearer the real one than the gap without.", "r²SCAN can choose the wrong magnetic order, or give one to a crystal that really has none."], "caution": "Some of these results are doubtful; see the notes after them.", "structure": {"cell": {"a": 6.178, "c": 11.395}, "sites": [["Ba", "4a", 0, 0, 0.25], ["Au", "4d", 0, 0.5, 0], ["F", "16l", 0.1732, 0.6732, 0.1288]], "relaxed_in": "r²SCAN", "starting_structure": "a calculated one from the Alexandria database"}, "values": {"infrared_active_lines": 8, "strongest_line_cm-1": 384, "its_intensity_km_per_mol": 399, "total_intensity_km_per_mol": 1263, "highest_polar_longitudinal_frequency_cm-1": 475, "lines": [{"frequency_cm-1": 65, "symmetry": "Eu (⊥ c)", "relative_intensity": 4, "raman_active": false, "kinetic_energy": "Au 82%, F 17%", "motion": "shifts AuF₄ groups"}, {"frequency_cm-1": 67, "symmetry": "Eg", "relative_intensity": null, "raman_active": true, "kinetic_energy": "F 90%", "motion": "turns AuF₄ groups"}, {"frequency_cm-1": 68, "symmetry": "A2g", "relative_intensity": null, "raman_active": false, "kinetic_energy": "Ba 90%"}, {"frequency_cm-1": 72, "symmetry": "B1u", "relative_intensity": null, "raman_active": false, "kinetic_energy": "Au 79%, F 21%", "motion": "shifts AuF₄ groups"}, {"frequency_cm-1": 93, "symmetry": "Eu (⊥ c)", "relative_intensity": 10, "raman_active": false, "kinetic_energy": "Ba 56%, Au 38%"}, {"frequency_cm-1": 128, "symmetry": "A2u (∥ c)", "relative_intensity": 7, "raman_active": false, "kinetic_energy": "Ba 54%, Au 36%"}, {"frequency_cm-1": 133, "symmetry": "Eg", "relative_intensity": null, "raman_active": true, "kinetic_energy": "Ba 88%"}, {"frequency_cm-1": 139, "symmetry": "B2g", "relative_intensity": null, "raman_active": true, "kinetic_energy": "F 100%", "motion": "bends AuF₄ groups"}, {"frequency_cm-1": 139, "symmetry": "A2u (∥ c)", "relative_intensity": 21, "raman_active": false, "kinetic_energy": "F 87%", "motion": "bends AuF₄ groups"}, {"frequency_cm-1": 158, "symmetry": "A1g", "relative_intensity": null, "raman_active": true, "kinetic_energy": "F 100%", "motion": "bends AuF₄ groups"}, {"frequency_cm-1": 167, "symmetry": "Eu (⊥ c)", "relative_intensity": 15, "raman_active": false, "kinetic_energy": "F 85%, Au 15%", "motion": "bends AuF₄ groups"}, {"frequency_cm-1": 180, "symmetry": "B1u", "relative_intensity": null, "raman_active": false, "kinetic_energy": "F 93%", "motion": "bends AuF₄ groups"}, {"frequency_cm-1": 182, "symmetry": "B1g", "relative_intensity": null, "raman_active": true, "kinetic_energy": "F 100%", "motion": "turns AuF₄ groups"}, {"frequency_cm-1": 197, "symmetry": "Eg", "relative_intensity": null, "raman_active": true, "kinetic_energy": "F 98%", "motion": "turns AuF₄ groups"}, {"frequency_cm-1": 205, "symmetry": "B2u", "relative_intensity": null, "raman_active": false, "kinetic_energy": "F 100%", "motion": "bends AuF₄ groups"}, {"frequency_cm-1": 208, "symmetry": "A2g", "relative_intensity": null, "raman_active": false, "kinetic_energy": "F 90%", "motion": "turns AuF₄ groups"}, {"frequency_cm-1": 236, "symmetry": "Eu (⊥ c)", "relative_intensity": 71, "raman_active": false, "kinetic_energy": "F 88%", "motion": "bends AuF₄ groups"}, {"frequency_cm-1": 264, "symmetry": "Eg", "relative_intensity": null, "raman_active": true, "kinetic_energy": "F 100%", "motion": "stretches Au–F antisymmetrically"}, {"frequency_cm-1": 280, "symmetry": "A1u", "relative_intensity": null, "raman_active": false, "kinetic_energy": "F 100%", "motion": "bends AuF₄ groups"}, {"frequency_cm-1": 384, "symmetry": "A2u (∥ c)", "relative_intensity": 100, "raman_active": false, "kinetic_energy": "F 85%, Au 15%", "motion": "stretches Au–F antisymmetrically"}, {"frequency_cm-1": 385, "symmetry": "B1u", "relative_intensity": null, "raman_active": false, "kinetic_energy": "F 86%", "motion": "stretches Au–F antisymmetrically"}, {"frequency_cm-1": 392, "symmetry": "Eu (⊥ c)", "relative_intensity": 88, "raman_active": false, "kinetic_energy": "F 86%", "motion": "stretches Au–F antisymmetrically"}, {"frequency_cm-1": 458, "symmetry": "B2g", "relative_intensity": null, "raman_active": true, "kinetic_energy": "F 100%", "motion": "stretches Au–F symmetrically"}, {"frequency_cm-1": 459, "symmetry": "A1g", "relative_intensity": null, "raman_active": true, "kinetic_energy": "F 100%", "motion": "stretches Au–F symmetrically"}]}, "ground_state": {"method": "r²SCAN", "program": "dft", "energy_above_hull_meV_per_atom": 71, "magnetic_order": "antiferromagnetic"}, "notes_on_the_results": {"notes": ["The second strongest line, at 392 cm⁻¹, is 88% as strong as the strongest, so a small error could make them change places.", "The Born charges, as means over directions and each element's atoms, are 2.78 for Ba, 2.00 for Au and −1.19 for F. A line's dipole needn't follow from the mean Born charges, since their principal values run from 0.87 to 2.61 for Au and from −1.87 to −0.69 for F.", "The remaining notes are on the crystal's structure and ground state.", "Without a U, the gap in r²SCAN of a compound with moments on an open d shell can be several times too narrow."]}, "run_times": {"this_property": ["r²SCAN finite-difference Γ-point phonons with their ground state (24 atoms, 36 k-points, spin-polarised): 2.5 min on 16 vCPUs (Intel Xeon).", "r²SCAN single point with Berry-phase polarisation, 9 runs (24 atoms, 75 k-points, spin-polarised): 9 to 53 s each on 16 vCPUs (Intel Xeon), summing to 5.2 min.", "HSE06 single point (24 atoms, 18 k-points, spin-polarised): 53 s on 16 vCPUs (Intel Xeon).", "HSE06 DFPT permittivity and Born charges with their ground state (24 atoms, 18 k-points, further k-points of its own for the field's response, spin-polarised): 3.8 min on 32 vCPUs (Intel Xeon).", "Together these used 4.3 vCPU-hours."]}}